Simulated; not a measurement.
{"formula": "Sr3Pt8Ga", "space_group": "R3m", "property": "Bader charges", "method": {"name": "r²SCAN, with Bader's analysis of the density", "program": "our DFT code", "known_error": "In our tests on over 100 crystals, our DFT code's and VASP's mean charges of an element differed by 0.01 e in the median, and by about 0.3 e at most, in perchlorates, where our DFT code's match a calculation with all the electrons."}, "notes": ["Sites are numbered by element in the order of the structure's list, and are given only where an element's atoms differ by 0.05 e or more.", "A Bader charge is not an oxidation state: in a salt it's usually smaller, and in an alloy it also counts how the atoms share the space.", "Our own script averages the atoms' charges, and gives any maximum of the density on a bond between two like atoms of a non-metal or metalloid to those atoms.", "Electrons between the atoms, as in an electride, count as an atom's unless the density has a maximum there.", "The values leave out spin–orbit coupling."], "values": {"mean_charges_e": {"Sr": 1.4, "Pt": -0.58, "Ga": 0.48}, "charges_of_unlike_sites_e": {"Pt1": -0.48, "Pt2": -0.63, "Pt3": -0.55, "Pt4": -0.63}, "mean_basin_volumes_Å3": {"Sr": 16.4, "Pt": 20.8, "Ga": 17.3}}, "structure": {"cell": {"a": 5.503, "c": 26.682}, "sites": [["Sr", "3a", 0, 0, 0], ["Sr", "3a", 0, 0, 0.1298], ["Sr", "3a", 0, 0, 0.5154], ["Pt", "3a", 0, 0, 0.3152], ["Pt", "3a", 0, 0, 0.8169], ["Pt", "9b", 0.1664, 0.8336, 0.9006], ["Pt", "9b", 0.1664, 0.8336, 0.3995], ["Ga", "3a", 0, 0, 0.6533]], "relaxed_in": "r²SCAN", "starting_structure": "a calculated one from the Alexandria database"}, "ground_state": {"method": "r²SCAN", "program": "our DFT code", "energy_above_hull_meV_per_atom": 70, "magnetic_order": "none"}, "run_times": {"this_property": ["Our DFT code, r²SCAN single point with Bader charges (12 atoms, 500 k-points): 95 s on 4 vCPUs (Intel Xeon)."]}}